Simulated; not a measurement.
{"formula": "TmBe13", "space_group": "Fm-3c", "property": "pair of antisites", "of": {"defect": "Be and Tm on each other's sites", "ends_as": "another defect, in which an exchanged atom lies far from the site that it was given", "charge": 0}, "method": {"name": "r²SCAN supercell, relaxed in a fixed cell", "program": "our DFT code", "known_error": "It wasn't checked against measurement; in our tests larger cells changed it by up to 0.52 eV, and may change it by more where the two atoms aren't neighbours or leave their sites."}, "notes": ["Two nearby atoms of unlike elements, from among Be and Tm, were exchanged in a supercell of 112 atoms that repeats every 10.1 Å, and all atoms were relaxed in the fixed cell.", "An element's sites are numbered in the order in which the structure lists them.", "The remaining notes are on the crystal's structure and ground state.", "Tm is calculated as trivalent, with its 4f electrons held in the core, so their moment and levels are left out. Its PAW file is pslibrary's, regenerated with an added f projector that was set by agreement with VASP."], "caution": "Some of these results are doubtful; see the notes after them.", "structure": {"cell": {"a": 10.132}, "sites": [["Tm", "8a", 0.25, 0.25, 0.25], ["Be", "8b", 0, 0, 0], ["Be", "96i", 0, 0.1144, 0.1768]], "relaxed_in": "r²SCAN", "starting_structure": "a calculated one from the Materials Project"}, "values": {"energy_to_exchange_two_nearby_atoms_eV": 5.74}, "ground_state": {"method": "r²SCAN", "program": "our DFT code", "energy_above_hull_meV_per_atom": 0, "magnetic_order_without_4f_moments": "none"}, "notes_on_the_results": {"notes": ["The cheapest pair that stays exchanged is Be1–Tm (4.39 Å), whose exchange takes 5.74 eV.", "The exchanged Tm ends 1.4 Å and the exchanged Be ends 1.3 Å from the site that it was given, so the energy is that of what the swap turns into, and not of a plain pair of antisites. The distances that shorten by 0.4 Å or more, to under 3.6 Å, are 3 Be–Tm from 3.47 to 2.74 Å, 3 Be–Be from 3.12 to 2.01 Å, 6 Be–Be from 2.98 to 2.04 Å, 3 Be–Tm from 4.30 to 3.16 Å, 3 Be–Be from 4.08 to 2.12 Å, 3 Be–Be from 2.98 to 2.33 Å and 37 more, which may include new bonds. In all, 4 Be and 1 Tm move by 1.3 to 2.5 Å.", "The final run's finer k-points lowered the swap's energy by 0.13 eV, which is included. A learned potential (PET-OMat) gave DFT its first guesses, and found no other low minimum by pushing the atoms around this pair, leaving aside any in which it goes back. Also relaxed: Be2–Tm (4.54 Å), 3.32 eV higher. Be2–Tm (2.98 Å) doesn't count, since on relaxing one of the two atoms goes back to its own site. But the exchange of Be2–Tm (2.98 Å) then leaves another defect, with an atom of Be 1.6 Å from the nearest Be site. That takes only about 5.4 eV, on the relaxation's k-points and with no further check, so the crystal may disorder more easily than its swap suggests. A further pair was relaxed only with that potential, which puts Be2–Tm (5.20 Å) higher, though it can misrank them."]}, "run_times": {"this_property": ["Choice of a supercell, 2 runs: 1 s each on 16 vCPUs (AMD EPYC).", "The learned potential PET-OMat, relaxations of a supercell with an antisite pair, 2 runs (112 atoms, 2 defect positions): 80 s to 1.9 min each on 16 vCPUs (AMD EPYC).", "Our DFT code, r²SCAN relaxation in a fixed cell, 5 runs (112 atoms, 3×3×3 k-mesh): from 25 s (4 steps) to 5.2 min (18 steps) on 16 vCPUs (Intel Xeon), summing to 10 min.", "Our DFT code, r²SCAN single point, 3 runs: from 8 s (28 atoms, 8×8×8 k-mesh) to 2.9 min (112 atoms, 128 k-points) on 16 vCPUs (Intel Xeon), summing to 4.7 min.", "Our DFT code, r²SCAN single point (28 atoms, 108 k-points): 13 s on 4 vCPUs (Intel Xeon).", "Together these used 4.8 vCPU-hours.", "Its runs, timed or not, include those on the perfect crystal."]}}